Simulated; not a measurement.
{"formula": "NbFeRh2", "space_group": "P4/mmm", "property": "orbital make-up of the electronic states", "method": {"name": "r²SCAN, with Löwdin's projections of the states", "program": "our DFT code", "known_error": "In our tests on 61 crystals, our DFT code and VASP agreed within 0.05 eV on a centre and 1 point on a share nine times in ten, but another choice of orbitals often changes a share by 10 to 60% of itself, and typically moves a centre by 0.1 eV, or by 0.3 for an early metal's d and 0.7 for a metal's p."}, "notes": ["Our DFT code projects the states on free atoms' orbitals, made orthogonal by Löwdin's method, and our own script averages over energy, so counts and shares are approximate.", "A shell's centre is the mean energy of the middle 80% of its filled states, over all its element's atoms, and its marks are the means around their 10% and 90% points. Its count includes its share of the bonds, so a formally empty shell has one too.", "Energies are from the Fermi level, and states are counted down to −12 eV, or −17 for Nb 4d. A shell may have gaps between its marks, so its centre is a mean and needn't be a level. Weight in a distant band can pull a mark far out, and the centre too.", "Densities of states are of both spins, and are converged to about 5%, except beside narrow peaks and in dips. Those at the Fermi level are averaged over about 0.1 eV, so beside a steep edge they take in its tail.", "The rest of the states lies in shells that aren't named, such as most elements' outer s, or in no orbital, as between the atoms. Most metals' empty p shells aren't projected on, so their neighbours' counts and shares take in part of that weight.", "The remaining notes are on the crystal's structure and ground state.", "r²SCAN puts the magnetic metals Cr, Fe and Co too low in energy beside many of their compounds, so one that has been made can seem unstable, most of all where that element is among its competing phases.", "r²SCAN can give a metal moments that are too large, or that the real one lacks, and can choose the wrong order."], "values": {"filled_shells": {"Nb 4d": {"electrons_per_atom": 4.1, "centre_eV": -3.18, "lower_mark_eV": -5.3, "upper_mark_eV": -0.7}, "Fe 3d": {"electrons_per_atom": 6.6, "centre_eV": -2.87, "lower_mark_eV": -4.8, "upper_mark_eV": -0.6}, "Rh 4d": {"electrons_per_atom": 8.3, "centre_eV": -3.03, "lower_mark_eV": -5.0, "upper_mark_eV": -1.0}}, "states_at_the_fermi_level_per_eV_per_atom": 0.5, "mean_states_per_eV_per_atom_in_ranges_from_the_fermi_level": {"−1.5 to 0 eV": 0.97, "−0.3 to 0 eV": 0.59, "0 to 0.3 eV": 0.46, "0 to 1.5 eV": 0.79}, "shares_at_the_fermi_level_percent": {"Fe 3d": 38, "Rh 4d": 27, "Nb 4d": 20, "the rest": 14}, "states_at_the_fermi_level_per_eV_per_atom_of_its_element": {"Nb 4d": 0.4, "Fe 3d": 0.76, "Rh 4d": 0.27}}, "structure": {"cell": {"a": 3.931, "c": 3.689}, "sites": [["Nb", "1a", 0, 0, 0], ["Fe", "1c", 0.5, 0.5, 0], ["Rh", "2e", 0, 0.5, 0.5]], "relaxed_in": "r²SCAN", "starting_structure": "a calculated one from the Alexandria database"}, "ground_state": {"method": "r²SCAN", "program": "our DFT code", "energy_above_hull_meV_per_atom": 9, "magnetic_order": "ferromagnetic"}, "notes_on_the_results": {"notes": ["Within 1.5 eV of the Fermi level the density of states, per eV and atom and averaged over about 0.1 eV, is highest (1.52) at +1.45 eV. Within 1.5 eV of the Fermi level it is lowest (0.36) at +0.45 eV."]}, "run_times": {"this_property": ["Our DFT code, r²SCAN single point with density of states (4 atoms, 810 k-points, 5,202-point k-mesh for the density of states, spin-polarised): 57 s on 4 vCPUs (AMD EPYC)."]}}